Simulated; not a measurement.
{"formula": "MnF2", "space_group": "Pbcn", "property": "magnetocrystalline anisotropy and orbital moments", "method": {"name": "r²SCAN with spin–orbit coupling, by second variation with a local stand-in for r²SCAN's exchange–correlation kernel in the spins' response", "program": "dft", "known_error": "On insulators with first-row d³ or high-spin d⁵ ions in our tests, it missed the measured anisotropy by up to 0.35 meV per magnetic atom."}, "notes": ["Spin–orbit coupling is added to the collinear state by second variation. In r²SCAN the spin moments within atomic spheres are Mn ±4.21 μB. This calculation leaves out the U, so its moments and gap differ from the ground state's. Without spin–orbit coupling, and on a rough k-mesh, the gap is about 3.0 eV.", "The finest k-mesh has 240 points, with 171 empty bands and a smearing of 0.05 eV.", "The remaining notes are on the crystal's structure and ground state.", "In our tests on five chlorides and bromides, the gap in r²SCAN with a U was up to 1.5 eV too narrow. We have tested no fluoride, whose gap may be several eV too narrow.", "r²SCAN+U can choose the wrong magnetic order, or give one to a crystal that really has none."], "caution": "Some of these results are doubtful; see the notes after them.", "structure": {"cell": {"a": 4.956, "b": 5.817, "c": 5.365}, "sites": [["Mn", "4c", 0, 0.1708, 0.25], ["F", "8d", 0.2285, 0.1059, 0.5789]], "relaxed_in": "r²SCAN+U (U = 1.7 eV on Mn)", "starting_structure": "a calculated one from the Materials Project"}, "values": {"anisotropy_constant_MJ_per_m3": 0.17, "anisotropy_energy_meV_per_magnetic_atom": 0.041, "easy_axis": "c", "hard_axis": "a", "direction_is_clear_of_the_known_error": false}, "ground_state": {"method": "r²SCAN+U", "program": "dft", "energy_above_hull_meV_per_atom": 0, "magnetic_order": "antiferromagnetic"}, "notes_on_the_results": {"notes": ["In the calculated order, spins are parallel out to 3.34 Å, and opposed in all of the Mn–Mn pairs at 3.77 Å and in all at 3.82 Å. The real crystal's pattern can be another.", "The easiest direction comes out as c. Spins along b cost 0.041 meV per magnetic atom more, and along a, the hardest, 0.084. The barrier between the first two is K = 0.168 MJ/m³. K is less than semilocal functionals usually miss by in an insulator, so which direction is easier isn't settled.", "In meV per magnetic atom, the energy along b less that along c is made of +0.0026 from spin–orbit coupling in second variation and +0.0380 from the dipolar fields of every atom's moment, an anion's too (without a sample's shape). Half the change in each element's spin–orbit energy is Mn +0.0044, F −0.0017. That splits what two elements cause together equally between them, and would add up to the first part if second order were exact.", "Orbital moments within atomic spheres are all under 0.002 μB.", "The anisotropy is for 0 K, and includes the dipolar energy. The anisotropy belongs to the distorted crystal, and can be quite different in space group P-42m, with which the relaxation began.", "The remaining notes are on the crystal's structure and ground state.", "The crystal's relaxation began in space group P-42m with 12 atoms in the primitive cell, and didn't keep that symmetry.", "In rougher runs, whose k-points may differ, another magnetic order has nearly the lowest one's energy, and a gap in r²SCAN+U that is about 0.4 eV wider.", "Against the structure on which the magnetic orders were first compared, the lowest one's relaxation strains the crystal by up to 4.2% and shifts atoms by up to 0.80 Å."]}, "run_times": {"this_property": ["r²SCAN single point with force-theorem magnetic anisotropy, 2 runs (24 atoms, 30 k-points, spin-polarised): 39 s and 1.8 min (240-point k-mesh for the non-self-consistent bands) on 16 vCPUs (AMD EPYC).", "pymatgen, Ewald sums of magnetic dipoles: 2 s on 4 vCPUs (AMD EPYC).", "Together these used 40 vCPU-minutes."]}}